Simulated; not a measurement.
{"formula": "C32H28Br2CuN4", "space_group": "P-1", "property": "effective masses", "method": {"name": "r²SCAN+rVV10 without spin–orbit coupling or phonons, as the bare bands' conductivity masses, averaged over each edge's carriers at 300 K", "program": "The DFT code and BoltzTraP2 26.3.1"}, "notes": ["A carrier's mass is the harmonic mean over directions.", "The distance to the next band is the least at one k-point, among the states within 0.1 eV of the edge.", "A density-of-states mass is that of one band with both spins which would hold as many carriers.", "The moments are held in their order, which a real crystal may have lost at 300 K. Another order, even of nearly the same energy, can halve or double a heavy mass.", "Values are capped at 50 mₑ. A heavier mass is only rough, and the interpolation's noise can make it far too light.", "Coordinates of k are in the reciprocal axes of the conventional cell.", "The remaining notes are on the crystal's structure and ground state.", "r²SCAN binds monovalent Cu in halides too weakly against divalent Cu and the metal, by 0.3 to 0.5 eV for each Cu atom in our tests against measurement. So it makes the real CuCl, CuBr and CuI unstable, and halides with less Cu too stable.", "Without a U, the gap in r²SCAN+rVV10 of a compound with moments on an open d shell can be several times too narrow.", "r²SCAN+rVV10 can choose the wrong magnetic order, or give one to a crystal that really has none."], "caution": "Some of these results are doubtful; see the notes after them.", "values": {"electron_mass_mₑ": "over 50", "electron_masses_by_direction_mₑ": {"at 4° from [110]": "over 50", "at 7° from [1−10]": "over 50", "normal to the ab plane": "over 50"}, "electron_density_of_states_mass_mₑ": 11, "effective_density_of_conduction_states_at_300_K_per_cm3": 9.1e+20, "conduction_bottom_at": "zone-boundary point k = (0.5, −0.5, 0.5)", "distance_to_the_next_conduction_band_of_its_spin_eV": 1.76, "distance_to_the_conduction_bottom_of_the_other_spin_eV": 1.77, "hole_mass_mₑ": "over 50", "hole_masses_by_direction_mₑ": {"at 2° from [110]": 31, "at 13° from [1−10]": "over 50", "normal to the ab plane": "over 50"}, "hole_density_of_states_mass_mₑ": 9.9, "effective_density_of_valence_states_at_300_K_per_cm3": 7.9e+20, "valence_top_at": "zone-boundary point k = (0, 0.5, −0.5)", "distance_to_the_next_valence_band_of_its_spin_eV": 0.3, "distance_to_the_valence_top_of_the_other_spin_eV": 0.29}, "structure": {"cell": {"a": 6.058, "b": 7.329, "c": 15.351, "alpha": 101.73, "beta": 96.97, "gamma": 94.05}, "sites": [["N", "2i", 0.1957, 0.1962, 0.0845], ["N", "2i", 0.4789, 0.4098, 0.1362], ["H", "2i", 0.0193, 0.9188, 0.5742], ["H", "2i", 0.1121, 0.6463, 0.2941], ["H", "2i", 0.1569, 0.3779, 0.527], ["H", "2i", 0.1874, 0.4914, 0.8142], ["H", "2i", 0.2027, 0.8366, 0.4484], ["H", "2i", 0.2495, 0.2268, 0.3451], ["H", "2i", 0.2412, 0.8745, 0.8894], ["H", "2i", 0.2501, 0.5731, 0.6799], ["H", "2i", 0.2676, 0.5003, 0.9293], ["H", "2i", 0.3569, 0.3217, 0.8467], ["H", "2i", 0.4001, 0.045, 0.6517], ["H", "2i", 0.4322, 0.2628, -0.0006], ["H", "2i", 0.4332, 0.1729, 0.4618], ["H", "2i", 0.5099, 0.0202, 0.8093], ["Cu", "1a", 0, 0, 0], ["C", "2i", 0.0231, 0.1867, 0.2225], ["C", "2i", 0.0692, 0.908, 0.6431], ["C", "2i", 0.0823, 0.1744, 0.312], ["C", "2i", 0.186, 0.2652, 0.1743], ["C", "2i", 0.1916, 0.8852, 0.8202], ["C", "2i", 0.2708, 0.6393, 0.3338], ["C", "2i", 0.2826, 0.9786, 0.6863], ["C", "2i", 0.3229, 0.7471, 0.4204], ["C", "2i", 0.3166, 0.371, 0.5662], ["C", "2i", 0.3217, 0.4675, 0.8633], ["C", "2i", 0.3438, 0.9658, 0.775], ["C", "2i", 0.3626, 0.4021, 0.2072], ["C", "2i", 0.3728, 0.2858, 0.0639], ["C", "2i", 0.3683, 0.4804, 0.6526], ["C", "2i", 0.4244, 0.5231, 0.2967], ["C", "2i", 0.4712, 0.2576, 0.5294], ["Br", "2i", 0.1557, 0.7624, 0.0759]], "relaxed_in": "r²SCAN+rVV10", "starting_structure": "a measured one from the Crystallography Open Database"}, "ground_state": {"method": "r²SCAN+rVV10", "program": "dft", "energy_above_hull_meV_per_atom": 183, "magnetic_order": "ferromagnetic", "kind_of_order_is_decided_in_this_method": false}, "notes_on_the_results": {"notes": ["Electrons, whose edge lies at the zone-boundary point k = (0.5, −0.5, 0.5): 53 mₑ at 4° from [110], 240 at 7° from [1−10] and 6200 normal to the ab plane, with a harmonic mean of 130. Their density-of-states mass, that of one band with both spins which would hold as many carriers as all their valleys do, is 11.0 mₑ. At the edge's own wavevector, the next band of its spin lies 1.92 eV higher. Among the states within 0.1 eV of the edge, that vertical distance falls to about 1.76 eV. The other spin's edge lies about 1.77 eV higher.", "Holes, whose edge lies at the zone-boundary point k = (0, 0.5, −0.5): 30.9 mₑ at 2° from [110], 180 at 13° from [1−10] and 4100 normal to the ab plane, with a harmonic mean of 79. Their density-of-states mass, that of one band with both spins which would hold as many carriers as all their valleys do, is 9.93 mₑ. At the edge's own wavevector, the next band of its spin lies 0.33 eV lower. Among the states within 0.1 eV of the edge, that vertical distance falls to about 0.30 eV. The other spin's edge lies about 0.29 eV lower.", "HSE06 puts the valence top at zone-boundary point k = (0.5, 0, 0), so the holes' masses may differ from these.", "The gap of these bands, 1.32 eV, is well under HSE06's, 2.77, but HSE06 can overstate the gaps of such compounds, so either may be the nearer.", "The remaining notes are on the crystal's structure and ground state.", "The magnetic order is undecided, since the lowest states are too close to rank with confidence."], "on_the_method": {"known_error": "We have no test on magnets or on crystals of molecules or on bands as narrow as its electrons' and holes', whose masses depend strongly on the functional, and whose real carriers often hop as small polarons."}}, "run_times": {"this_property": ["r²SCAN+rVV10 single point with band energies, 5 runs (67 atoms, 64 k-points, spin-polarised): from 1.9 min (bands at 2 k-points) to 4.8 min (bands at 320 k-points) on 16 vCPUs (Intel Xeon), summing to 15 min.", "BoltzTraP2, band interpolation and Boltzmann transport (67 atoms, 6 bands, 51 irreducible k-points): 3 s on 4 vCPUs (AMD EPYC).", "Together these used 4.0 vCPU-hours."]}}